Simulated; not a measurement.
{"formula": "EuOBr", "space_group": "P4/nmm", "property": "Mössbauer parameters", "of": {"nucleus": "151Eu"}, "method": {"name": "r²SCAN+rVV10", "program": "dft", "known_error": "In our tests its isomer shifts missed 26 measured ones by 1.3 mm/s on average, of a range of 14."}, "notes": ["The parameters are for atoms at rest. Velocities are for the γ ray of 21.54 keV. The coupling is eQVzz, for the ground level's tabulated quadrupole moment Q of +903 mb (Stone, IAEA, INDC(NDS)-0833, 2021).", "The isomer shift is against EuF₃, from the density at the nucleus by a straight line that is fitted to the measured shifts of 26 sites. It spreads the shifts of Eu(II) about half as widely again as they are measured. For Eu(III) it has held only in oxides and a fluoride. Beside Cl and Br, r²SCAN left that ion partly divalent, and its shift 4 mm/s too low. We haven't compared this nucleus's calculated couplings with measured ones.", "Spin–orbit coupling is left out, which can move the gradients at and beside Eu. In our tests it moved some heavy elements' by next to nothing, and Bi's in Bi₂Se₃ by over half.", "The gradients are those of the magnetic state, whose order, uneven filling of the orbitals or slight distortion can give a site a gradient or an asymmetry that the structure's symmetry forbids.", "In a metal, Eu that is really trivalent or of intermediate valence can come out too nearly divalent, with a shift that is several mm/s too low.", "The line was fitted to shifts from −13.6 to +0.8 mm/s, so one outside that range may be further off.", "The remaining notes are on the crystal's structure and ground state.", "r²SCAN can make the volume of a compound of divalent Eu 5% too small. It also binds trivalent Eu too weakly, by about 0.6 eV for each Eu atom beyond its usual error, in our test against measurement."], "caution": "The crystal's structure or ground state is in some doubt; see the notes after the results.", "structure": {"origin_choice": 2, "cell": {"a": 3.898, "c": 8.072}, "sites": [["Eu", "2c", 0.25, 0.25, 0.1483], ["O", "2a", 0.75, 0.25, 0], ["Br", "2c", 0.25, 0.25, 0.656]], "relaxed_in": "r²SCAN+rVV10", "starting_structure": "a measured one from the Crystallography Open Database"}, "values": {"sites": {"Eu": {"isomer_shift_mm_per_s": 0.9, "quadrupole_coupling_mm_per_s": null}}}, "ground_state": {"method": "r²SCAN+rVV10", "program": "dft", "energy_above_hull_meV_per_atom": 0, "magnetic_order": "ferromagnetic", "kind_of_order_is_decided_in_this_method": false}, "notes_on_the_results": {"notes": ["At Eu the calculation gives a quadrupole coupling eQVzz of +14.56 mm/s, from Vzz = +11.6 along c and η = 0, with Vzz in 10²¹ V/m².", "No quadrupole coupling is given as a value, since the f shell isn't half full, and this calculation can't be relied on for which of its orbitals are filled.", "No hyperfine field is given, since in our tests at Eu and Gd its contact part was 3 to 8 times the whole measured field.", "The remaining notes are on the crystal's structure and ground state.", "Its Eu has a moment of about 6 μB, which marks it as trivalent, or nearly so. The real trivalent ion has no moment in its ground state, since its orbital moment, which is left out here, cancels its spin. r²SCAN+rVV10 also puts its one empty majority-spin 4f level at or just above the Fermi level, which closes any real gap or makes it far too narrow.", "The magnetic order is undecided, since the lowest states are too close to rank with confidence.", "r²SCAN puts europium's filled 4f states too high, which often closes a gap, and then makes its magnetic order unreliable. In that functional the crystal's electrons nearly fill whole bands, so the real one may well be a semiconductor.", "r²SCAN+rVV10 can choose the wrong magnetic order in a metal."]}, "run_times": {"this_property": ["r²SCAN+rVV10 single point with electric field gradients, 2 runs (6 atoms, spin-polarised): 29 s (1,536 k-points) and 40 s (3,150 k-points) on 16 vCPUs (AMD EPYC)."]}}